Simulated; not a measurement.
{"formula": "Cs4Y3UTe8", "space_group": "R-3m", "property": "refractive index and optical absorption", "method": {"name": "r²SCAN+rVV10 by independent particles, moved to HSE06's gap, without excitons, local fields, phonons or spin–orbit coupling", "program": "dft", "known_error": "In our test on PbTe, whose gap spin–orbit coupling nearly closes, this method falsely made it a solar cell of 28% efficiency."}, "notes": ["Spin–orbit coupling, which is left out, splits a partly filled f shell, and may change the gap and this spectrum markedly.", "The onsets share the error of HSE06's gap. We have no test on such magnets, and in our tests on four magnetic dioxides of actinides HSE06 missed the measured gap by 0.3 eV on average.", "The remaining notes are on the crystal's structure and ground state.", "A partly filled 5f shell has several states in r²SCAN, and a calculation can end in one that is up to 0.1 eV per atom above the lowest, with another gap and another ranking of the magnetic orders.", "The ground state's moments on uranium are the spins alone, without the orbital moments that spin–orbit coupling brings. The real moments on uranium, and their order, may be quite different, or they may vanish.", "The ground state's two gaps alone don't show whether spin–orbit coupling has inverted the bands.", "With spin–orbit coupling a gap in r²SCAN+rVV10 is usually too narrow, unless the bands are inverted, so it needn't be nearer the real one than the gap without.", "r²SCAN+rVV10 can choose the wrong magnetic order, or give one to a crystal that really has none."], "caution": "Some of these results are doubtful; see the notes after them.", "values": {"refractive_index_at_long_wavelengths": 2.42, "electronic_permittivity": 5.84, "refractive_index_at_589_nm": 2.41, "refractive_index_at_589_nm_by_polarisation": {"across c": 2.41, "along c": 2.4}, "birefringence_at_long_wavelengths": 0.146, "birefringence_at_589_nm": 0.019, "abbe_number": null, "onset_of_direct_absorption_at_1_per_μm_eV": 1.3, "onset_above_band_gap_eV": 0.03, "onset_of_direct_absorption_at_10_per_μm_eV": 3.43, "direct_absorption_at_589_nm_per_μm": 2.0, "efficiency_of_an_ideal_solar_cell_0.5_μm_thick_by_direct_absorption_percent": 27.5}, "structure": {"cell": {"a": 9.077, "c": 26.589}, "sites": [["Cs", "3a", 0, 0, 0], ["Cs", "9e", 0.5, 0, 0], ["Y", "9d", 0.5, 0, 0.5], ["U", "3b", 0, 0, 0.5], ["Te", "6c", 0, 0, 0.2303], ["Te", "18h", 0.1634, 0.8366, 0.1022]], "relaxed_in": "r²SCAN+rVV10", "starting_structure": "a calculated one from the Alexandria database"}, "ground_state": {"method": "r²SCAN+rVV10", "program": "dft", "energy_above_hull_meV_per_atom": 0, "magnetic_order": "ferromagnetic", "kind_of_order_is_decided_in_this_method": false}, "notes_on_the_results": {"notes": ["Spin–orbit coupling takes much of r²SCAN+rVV10's gap, so this spectrum, which lacks it, may be far from the real one.", "Every transition is moved up by 0.95 eV, which makes the least direct gap 1.28 eV, as in HSE06. That is also its band gap. The calculated cell is nearly 4 copies of a smaller one, whose bands it folds together, so the least direct gap here may be an indirect gap of that smaller cell.", "The transition across r²SCAN+rVV10's least direct gap, at Γ in this cell's folded zone, is weak: its Kane energy 2|p|²/m is 0.29 eV, as a mean over polarisations (0.44 across c and 0.00 along c). That is summed over the 3 transitions within about 0.03 eV of the lowest. The first transition at that point whose mean Kane energy is 1 eV or more lies 2.00 eV higher.", "Some polarisation reaches 1 per μm at 1.29 eV, and at 1.38 eV all of them do, a spread of 0.08 eV. By axis, it is first reached at 1.29 eV across c and 1.38 eV along c.", "Up to 8 eV, the mean ε₂, smoothed by 0.1 eV, has peaks of 1.2 at 1.6 eV, 8.7 at 3.9 eV, 7.7 at 5.8 eV and 7.7 at 6.6 eV.", "Light of 589 nm lies above the direct gap, so the index there is the real part of a complex one, which we haven't tested and which can change fast with the wavelength. The mean index rises by 0.1856 from 656 to 486 nm, for an Abbe number of 7.6, which doesn't count, since the crystal absorbs at or near those wavelengths.", "Sunlight (AM1.5G) offers 36.5 mA/cm² above the band gap of 1.28 eV, of which a film 500 nm thick on a mirror, with no reflection at its front, absorbs 30.6. With only the radiative loss of a perfect absorber with that gap, a film's efficiency would be 27.5%. That is as uncertain as the absorption near the edge.", "The shift exceeds the gap that it corrects, so the strength of the absorption near the edge is uncertain. Where that absorption is strong, the index is uncertain too, even at long wavelengths. In a magnet one shift for all transitions is crude, and those within an ion's own shell, which colour many such crystals, are missing. With uranium, spin–orbit coupling could lower the edge by anything from almost nothing to about 1.2 eV, and no value from this spectrum is corrected for that. If p, d or f levels of uranium and Te form a band edge, spin–orbit coupling mixes them, which can brighten a weak or forbidden transition, though not one that parity forbids, and can shrink the spread between polarisations. r²SCAN+rVV10 misplaces the f levels of uranium, so the transitions from or to them are unreliable.", "The remaining notes are on the crystal's structure and ground state.", "The magnetic order is undecided, since the lowest states are too close to rank with confidence. The spins lie 9.1 Å or more apart and hardly couple, so they would be paramagnetic at all but the lowest temperatures.", "The gap depends on the order: in r²SCAN+rVV10 and on the same k-points, another state, with opposed spins and no net moment, has a gap that is 0.05 eV wider.", "In r²SCAN+rVV10, a gap as narrow as this crystal's is often half the real one, or less."]}, "run_times": {"this_property": ["HSE06 single point with band energies (16 atoms, 16 k-points, bands at 2 k-points, spin-polarised): 9.9 min on 16 vCPUs (Intel Xeon).", "HSE06 single point with band energies (16 atoms, 16 k-points, bands at 2 k-points, spin-polarised): 4.0 min on 32 vCPUs (Intel Xeon).", "PBEsol+U single point, 3 runs (16 atoms, 9 k-points, spin-polarised): 28 s to 3.6 min each on 4 vCPUs (Intel Xeon), summing to 6.0 min.", "PBEsol+U search for the lowest filling of the orbitals (16 atoms, 9 k-points, spin-polarised, light settings): 5.6 min on 4 vCPUs (Intel Xeon).", "r²SCAN+rVV10 single point with independent-particle optics, 2 runs (16 atoms, 4×4×4 k-mesh, spin-polarised): 2.2 min (1 k-point for the optics, 50 empty bands) and 45 min (133 empty bands, k·p interpolation between the k-points) on 16 vCPUs (Intel Xeon).", "Together these used 18 vCPU-hours."]}}